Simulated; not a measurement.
{"formula": "Mg3Fe2O5", "space_group": "P-1", "property": "altermagnetism and spin splitting", "method": {"name": "r²SCAN+U (U = 2.5 eV on Fe)", "program": "dft", "known_error": "Its classing of a given order agreed with a second analysis for all 137 antiferromagnets in our tests, so it is as sure as the calculated order and structure."}, "notes": ["These values belong to the calculated collinear order, which may well not be the real one, and another order would have others.", "The remaining notes are on the crystal's structure and ground state.", "The crystal's structure is within 0.1 Å of space group C2/m.", "In our tests on oxides, the gap in r²SCAN with a U missed measured ones by 0.5 eV on average, and was about as often too wide as too narrow.", "r²SCAN+U can choose the wrong magnetic order, or give one to a crystal that really has none.", "With a U, an order of the d orbitals can distort a crystal far more than it really does."], "caution": "The crystal's structure or ground state is in some doubt; see the notes after the results.", "structure": {"cell": {"a": 4.206, "b": 5.21, "c": 5.233, "alpha": 81.6, "beta": 66.64, "gamma": 66.86}, "sites": [["Mg", "1a", 0, 0, 0], ["Mg", "2i", 0.3992, 0.8032, 0.3953], ["Fe", "2i", 0.1959, 0.4025, 0.2044], ["O", "1d", 0.5, 0, 0], ["O", "2i", 0.1038, 0.186, 0.6112], ["O", "2i", 0.3055, 0.6031, 0.7871]], "relaxed_in": "r²SCAN+U (U = 2.5 eV on Fe)", "starting_structure": "a calculated one from the Materials Project"}, "values": {"is_altermagnet": false, "largest_spin_moment_within_a_sphere_μB": 3.43}, "ground_state": {"method": "r²SCAN+U", "program": "dft", "energy_above_hull_meV_per_atom": 16, "magnetic_order": "antiferromagnetic"}, "notes_on_the_results": {"notes": ["In the calculated order, spins are parallel out to 2.98 Å, and opposed in half of the Fe–Fe pairs at 3.03 Å and in all at 4.21 Å. The real crystal's pattern can be another.", "It isn't an altermagnet, since a translation takes one spin's atoms to the other's, which makes the two spins' bands the same at every k-point. None of the orders that were searched is one.", "The remaining notes are on the crystal's structure and ground state.", "The crystal's relaxation began in space group C2/m with 10 atoms in the primitive cell, and didn't keep that symmetry.", "Learned potentials relaxed some other structures of this formula and put them higher, and DFT didn't calculate them, so one may still be lower.", "The lowest calculated mixture of competing phases rests on the fitted energy of Fe, with which that metal's compounds are usually off by 0.1 eV for each of its atoms, and seldom by over 0.3. Alloys and other metal-rich compounds of Fe are left out in r²SCAN+U, and one of them might lower the mixture."]}}